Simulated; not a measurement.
{"property": "migration barrier, by several methods", "host": "Si3N4", "host_structure": "β-phase", "defect": "interstitial Li", "charge": 1, "unpaired_electrons": 0, "definition": "The highest point of the lowest path that was found on which the guest can travel without end in at least one direction, counted from the defect's lowest form (a form is a relaxed local minimum), at a fixed charge and spin. As for diffusion in equilibrium, the path needn't pass through that form, though a guest that starts there has to get out of it first. The guest may take a host atom's site while that atom stays beside it (within 3.3 Å for the lowest form, unless the path has a lower one, and about 4.3 Å on the way, or 0.3 Å more in the larger cell). It leaves out the energy to form the defect, and any trapping at others. That path is r²SCAN's, for travel along [0 0 1]. Only this charge was tried. It needn't be the stable one at a given Fermi level.", "in_every_method": "The structures are r²SCAN's, in fixed supercells on the host's r²SCAN lattice, and the other methods' values are at those. A method shares the doubts of those that it builds on. There is no zero-point, thermal or spin–orbit term, and the two functionals have no added dispersion term. The values are for supercells with no spin polarisation, and a state with opposite moments on two parts of the defect can be lower. A charged cell has a uniform background, and no correction, which would nearly cancel in a barrier.", "check_against_measurements": "Only the two functionals were set against measurements of anything like this defect. The search can miss a lower form or path, which no later method would mend, and a measured barrier can include trapping or be along a harder direction.", "methods": [{"method": "r²SCAN", "program": "dft", "how": "Plane-wave PAW DFT, on the host's r²SCAN lattice, with the supercell fixed and all atoms free. Forms were relaxed from many starts and joined by climbing-image elastic bands, in r²SCAN at 420 eV, in 126 sites with one mean-value k-point. The search then went on from its low forms and hops in 280 sites with the Γ point. In all it took 54 relaxations and 27 bands in r²SCAN. r²SCAN's barrier is from single points on the deciding structures, at 520 eV with one mean-value k-point. Those runs were made earlier, and aren't among the times below.", "known_error": "It missed 10 loosely measured barriers of interstitials, most in nitrides, by 0.43 eV on average (at worst 1.15 too low).", "barrier_eV": 0.03}, {"method": "HSE06", "program": "dft", "how": "r²SCAN's value, plus the change from r²SCAN to HSE06 in self-consistent single points, in 126 sites at 520 eV with one mean-value k-point.", "known_error": "With its own structures it did about as well as r²SCAN on those.", "barrier_eV": 0.03}, {"method": "RPA+ on r²SCAN's orbitals", "program": "dft", "how": "r²SCAN's value, plus the change from r²SCAN to exact exchange with random-phase correlation and a local short-range correction, evaluated once on r²SCAN's orbitals. That is for the whole cell of 126 sites at 500 eV, without the cores' correlation, at the one k-point (½, ½, 0).", "known_error": "It wasn't checked on this sort of defect, and was no nearer than r²SCAN to other guests' measured barriers. Another k-point moved its change by up to 0.24 eV in a test with a small gap, and by 0.03 or less in four others.", "barrier_eV": 0.03, "each_run_with_its_scf": ["17.7 minutes on 32 vCPUs, with 24 GiB", "22.9 minutes on 32 vCPUs, with 24 GiB"]}, {"method": "RPA+ on HSE06's orbitals", "program": "dft", "how": "HSE06's value, plus the change from HSE06 to exact exchange with random-phase correlation and a local short-range correction, evaluated once on HSE06's orbitals. That is for the whole cell of 126 sites at 500 eV, without the cores' correlation, at the one k-point (½, ½, 0).", "known_error": "It wasn't checked on this sort of defect, and was no nearer than r²SCAN to other guests' measured barriers. Other k-points moved its change by up to 0.05 eV in five hops in Si and Ge.", "barrier_eV": 0.03, "each_run_with_its_scf": ["25.8 minutes on 32 vCPUs, with 32 GiB", "31.9 minutes on 32 vCPUs, with 32 GiB"]}, {"method": "CCSD(T) embedded in RPA+", "program": "dft", "how": "The value in RPA+ on HSE06's orbitals, plus the change when coupled cluster with singles, doubles and perturbative triples replaces it for 50 electrons on and around 1 Li, 6 N and 3 Si, in the same cell and at the same k-point. It keeps about 8 to 11 virtual natural orbitals for each occupied one, with an MP2 correction for more. The rest of the crystal stays in RPA+.", "known_error": "It wasn't checked on this sort of defect, and was no nearer than r²SCAN to other guests' measured barriers. A larger region or more virtual orbitals moved it by up to 0.03 eV in five simple closed-shell hops.", "doubts": ["Some of these results are doubtful; see the notes after them."], "barrier_eV": 0.03, "each_run_with_its_scf_and_rpa": ["70.8 minutes on 32 vCPUs, with 38 GiB", "56.7 minutes on 32 vCPUs, with 39 GiB"], "notes_on_the_results": {"doubts": ["In this method r²SCAN's two structures are level within 0.03 eV, so they probably aren't its own minimum and saddle, and its own barrier may be higher."]}}], "warnings_in_those_runs": {"correlation_precision": "With these settings, the correlated method runs partly below double precision."}, "structures": {"about": "r²SCAN's places in the smaller cell, in Å, of the atoms near the change, at the minimum and then at the saddle, where like atoms are paired by nearness. The saddle needn't lie beside the minimum, so the arrows needn't show a single hop, and an atom's periodic image may be nearer to the guest than the place that is shown. A star marks CCSD(T)'s region.", "unit_cell_ang": [[7.605, 0.0, 0.0], [-3.803, 6.587, 0.0], [0.0, 0.0, 2.906]], "supercell_ang": [[0.0, 0.0, 8.717], [0.0, 13.173, 0.0], [-11.408, -6.587, 0.0]], "atoms": ["Li* 0.00 0.00 0.00 → 0.00 0.00 -0.72", "N* 1.33 1.91 -0.72 → 1.32 1.90 -0.73", "N* 0.99 -2.11 -0.72 → 0.98 -2.10 -0.73", "N* -2.33 0.20 -0.72 → -2.31 0.20 -0.73", "N* 2.32 -0.20 0.72 → 2.37 -0.21 0.72", "N* -0.99 2.11 0.72 → -1.01 2.15 0.72", "N* -1.34 -1.91 0.72 → -1.37 -1.95 0.72", "Si* -0.22 2.71 -0.74 → -0.23 2.72 -0.73", "Si* -2.24 -1.55 -0.74 → -2.25 -1.56 -0.73", "Si* 2.45 -1.16 -0.74 → 2.47 -1.17 -0.73", "N -1.02 2.18 -2.18 → -1.01 2.15 -2.17", "N -1.38 -1.97 -2.18 → -1.37 -1.95 -2.17", "N 2.39 -0.21 -2.18 → 2.37 -0.21 -2.17", "Si 2.23 1.54 0.74 → 2.22 1.53 0.74", "Si 0.22 -2.71 0.74 → 0.21 -2.69 0.74", "Si -2.46 1.16 0.74 → -2.43 1.16 0.74", "Si 2.21 1.52 -2.18 → 2.22 1.53 -2.19", "Si 0.21 -2.68 -2.18 → 0.21 -2.69 -2.19", "Si -2.42 1.16 -2.18 → -2.43 1.16 -2.19", "N 1.38 1.97 2.18 → 1.37 1.97 2.18", "N 1.02 -2.18 2.18 → 1.02 -2.18 2.18", "N -2.40 0.21 2.18 → -2.39 0.21 2.18"]}, "run_times": ["r²SCAN single point, in the DFT code, 2 runs (127 atoms): 11 to 12 s each on 16 vCPUs (AMD EPYC).", "HSE06 single point, in the DFT code, 2 runs (127 atoms): 52 s each on 16 vCPUs (AMD EPYC).", "RPA+ single point on r²SCAN's orbitals, in the DFT code, 2 runs (127 atoms): 1,064 to 1,375 s each on 32 vCPUs (AMD EPYC).", "RPA+ single point on HSE06's orbitals, in the DFT code, 2 runs (127 atoms): 1,546 to 1,918 s each on 32 vCPUs (AMD EPYC).", "CCSD(T) within RPA+ single point on HSE06's orbitals, in the DFT code, 2 runs (127 atoms): 3,404 to 4,251 s each on 32 vCPUs (AMD EPYC)."]}